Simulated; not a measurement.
{"formula": "C11H15BF2", "space_group": "P-1", "property": "electric field gradients and quadrupole couplings", "method": {"name": "r²SCAN+rVV10", "program": "dft", "known_error": "In our tests on 74 crystals, 83 quadrupole couplings of various elements lay typically 10% from the measured ones, and within 25% four times in five, though small ones can be far off."}, "notes": ["The gradients are for atoms at rest. Vzz is the tensor's principal value of largest size. A coupling is the size of eQVzz/h, for the isotope's tabulated quadrupole moment Q (Stone, IAEA, INDC(NDS)-0833, 2021). A site's number counts its element's sites in the structure's order.", "Our tests had no ²H. Where water or a CH₃, NH₃ or NH₄ group turns, a measured coupling is an average, and can be far smaller.", "The remaining notes are on the crystal's structure and ground state.", "In a crystal of molecules, the gap in r²SCAN+rVV10 was typically 35 to 45% narrower than by G₀W₀ in our tests."], "caution": "Some of these results are doubtful; see the notes after them.", "structure": {"cell": {"a": 5.672, "b": 8.977, "c": 10.57, "alpha": 67.92, "beta": 85.69, "gamma": 71.64}, "sites": [["C", "2i", 0.0739, 0.3942, 0.2219], ["C", "2i", 0.0764, 0.8954, 0.7133], ["C", "2i", 0.1003, 0.1365, 0.1873], ["C", "2i", 0.1117, 0.6331, 0.6846], ["C", "2i", 0.1684, 0.5422, 0.192], ["C", "2i", 0.1654, 0.0466, 0.6802], ["C", "2i", 0.1756, 0.2812, 0.1551], ["C", "2i", 0.1819, 0.7802, 0.6493], ["C", "2i", 0.2421, 0.5049, 0.6224], ["C", "2i", 0.3685, 0.3166, 0.0522], ["C", "2i", 0.3705, 0.814, 0.5432], ["H", "2i", 0.0896, 0.1175, 0.7456], ["H", "2i", 0.0844, 0.6464, 0.0967], ["H", "2i", 0.1163, 0.1334, 0.5739], ["H", "2i", 0.1321, 0.5922, 0.2731], ["H", "2i", 0.2271, 0.38, 0.6826], ["H", "2i", 0.1682, 0.5418, 0.5183], ["H", "2i", 0.305, 0.4469, 0.9788], ["H", "2i", 0.3343, 0.9492, 0.4875], ["H", "2i", 0.369, 0.5063, 0.1805], ["H", "2i", 0.3683, 0.0076, 0.6924], ["H", "2i", 0.4396, 0.4922, 0.6153], ["H", "2i", 0.3687, 0.7581, 0.468], ["H", "2i", 0.4134, 0.2343, -0.0056], ["H", "2i", 0.4401, 0.2367, 0.4107], ["H", "2i", 0.458, 0.6987, 0.8983], ["B", "2i", 0.2201, 0.007, 0.1187], ["F", "2i", 0.227, 0.0476, 0.9835], ["F", "2i", 0.328, 0.8437, 0.1909]], "relaxed_in": "r²SCAN+rVV10", "starting_structure": "a measured one from the Crystallography Open Database"}, "values": {"sites": {"C1": {"Vzz_1e21_V_per_m2": 2.3, "asymmetry": 0.41}, "C2": {"Vzz_1e21_V_per_m2": 2.68, "asymmetry": 0.34}, "C3": {"Vzz_1e21_V_per_m2": 2.23, "asymmetry": 0.29}, "C4": {"Vzz_1e21_V_per_m2": 2.74, "asymmetry": 0.39}, "C5": {"Vzz_1e21_V_per_m2": 0.61, "asymmetry": 0.57}, "C6": {"Vzz_1e21_V_per_m2": 0.64, "asymmetry": 0.56}, "C7": {"Vzz_1e21_V_per_m2": 2.78, "asymmetry": 0.27}, "C8": {"Vzz_1e21_V_per_m2": 2.3, "asymmetry": 0.42}, "C9": {"Vzz_1e21_V_per_m2": -0.65, "asymmetry": 0.79}, "C10": {"Vzz_1e21_V_per_m2": 0.71, "asymmetry": 0.63}, "C11": {"Vzz_1e21_V_per_m2": 0.64, "asymmetry": 0.77}, "H1": {"Vzz_1e21_V_per_m2": 2.85, "asymmetry": 0.06, "isotope": "2H", "quadrupole_coupling_size_MHz": 0.197, "highest_NQR_line_MHz": 0.151}, "H2": {"Vzz_1e21_V_per_m2": 2.76, "asymmetry": 0.02, "isotope": "2H", "quadrupole_coupling_size_MHz": 0.191, "highest_NQR_line_MHz": 0.144}, "H3": {"Vzz_1e21_V_per_m2": 2.75, "asymmetry": 0.02, "isotope": "2H", "quadrupole_coupling_size_MHz": 0.19, "highest_NQR_line_MHz": 0.143}, "H4": {"Vzz_1e21_V_per_m2": 2.87, "asymmetry": 0.03, "isotope": "2H", "quadrupole_coupling_size_MHz": 0.199, "highest_NQR_line_MHz": 0.15}, "H5": {"Vzz_1e21_V_per_m2": 2.85, "asymmetry": 0.03, "isotope": "2H", "quadrupole_coupling_size_MHz": 0.197, "highest_NQR_line_MHz": 0.149}, "H6": {"Vzz_1e21_V_per_m2": 2.77, "asymmetry": 0.02, "isotope": "2H", "quadrupole_coupling_size_MHz": 0.192, "highest_NQR_line_MHz": 0.144}, "H7": {"Vzz_1e21_V_per_m2": 2.77, "asymmetry": 0.03, "isotope": "2H", "quadrupole_coupling_size_MHz": 0.191, "highest_NQR_line_MHz": 0.145}, "H8": {"Vzz_1e21_V_per_m2": 2.82, "asymmetry": 0.04, "isotope": "2H", "quadrupole_coupling_size_MHz": 0.195, "highest_NQR_line_MHz": 0.148}, "H9": {"Vzz_1e21_V_per_m2": 2.8, "asymmetry": 0.03, "isotope": "2H", "quadrupole_coupling_size_MHz": 0.193, "highest_NQR_line_MHz": 0.147}, "H10": {"Vzz_1e21_V_per_m2": 2.76, "asymmetry": 0.03, "isotope": "2H", "quadrupole_coupling_size_MHz": 0.191, "highest_NQR_line_MHz": 0.144}, "H11": {"Vzz_1e21_V_per_m2": 2.83, "asymmetry": 0.03, "isotope": "2H", "quadrupole_coupling_size_MHz": 0.195, "highest_NQR_line_MHz": 0.148}, "H12": {"Vzz_1e21_V_per_m2": 2.82, "asymmetry": 0.03, "isotope": "2H", "quadrupole_coupling_size_MHz": 0.195, "highest_NQR_line_MHz": 0.148}, "H13": {"Vzz_1e21_V_per_m2": 2.85, "asymmetry": 0.05, "isotope": "2H", "quadrupole_coupling_size_MHz": 0.197, "highest_NQR_line_MHz": 0.15}, "H14": {"Vzz_1e21_V_per_m2": 2.73, "asymmetry": 0.02, "isotope": "2H", "quadrupole_coupling_size_MHz": 0.189, "highest_NQR_line_MHz": 0.143}, "H15": {"Vzz_1e21_V_per_m2": 2.74, "asymmetry": 0.02, "isotope": "2H", "quadrupole_coupling_size_MHz": 0.189, "highest_NQR_line_MHz": 0.143}, "B": {"Vzz_1e21_V_per_m2": 3.34, "asymmetry": 0.7, "Vzz_axis": "at 88° to its shortest bond (to F)", "isotope": "11B", "quadrupole_coupling_size_MHz": 3.28, "highest_NQR_line_MHz": 1.77}, "F1": {"Vzz_1e21_V_per_m2": 12.7, "asymmetry": 0.76}, "F2": {"Vzz_1e21_V_per_m2": 12.4, "asymmetry": 0.81}}}, "ground_state": {"method": "r²SCAN+rVV10", "program": "dft", "energy_above_hull_meV_per_atom": 67, "magnetic_order": "none"}, "notes_on_the_results": {"notes": ["By Löwdin's projections, B's p orbital along the axis of Vzz holds 0.38 electrons, and the two across it 0.60 each on average. These counts move charge from anions to cations, so they compare only between sites with like neighbours, and to about 0.03 electron. In our tests such counts followed large changes of a gradient, but not always those of about 10%.", "Where the asymmetry is near 1, Vzz's sign and axis say little.", "The remaining notes are on the crystal's structure and ground state.", "Its volume ends 8% smaller and its cell's a ends 6% shorter than in the measured structure from which it began. The calculation leaves out thermal and zero-point expansion."]}, "run_times": {"this_property": ["r²SCAN+rVV10 single point with electric field gradients (58 atoms, 108 k-points): 24 s on 16 vCPUs (AMD EPYC).", "r²SCAN+rVV10 single point (58 atoms, 108 k-points): 36 s on 16 vCPUs (AMD EPYC).", "Together these used 16 vCPU-minutes."]}}